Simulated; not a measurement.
{"material": "amorphous SiO₂/largely crystalline HfO₂ with an oxide layer of 50% P and 50% W", "family": "dipole layers between amorphous silica and largely crystalline hafnia", "design": {"dopant": "W", "codopant": "P", "share": 50}, "added_cations_1e14_per_cm2": {"P": 3.63, "W": 3.63}, "method": "Learned potentials made this structure. NEP89 quenched the two films, and PET-MAD relaxed them, and then, with every mass set to 25 u, melted the middle of the stack at 5000 K, held it at 3200 K for 4.5 ps, cooled it to 1400 K in 9 ps and then to 100 K, and relaxed it. r²SCAN at 500 eV (PAW, Γ point, dipole correction) then relaxed it for up to 12 steps, towards 0.12 eV/Å. Atoms tagged 0 stayed where the potentials put them, and those tagged 2 moved as one body. The undoped stacks' and crystalline oxides' values were calculated beforehand in the DFT code, with the same PAW files. A threshold shift is the vacuum step of a blank, which is the same stack with a layer of HfO₂, less this stack's. In trials with P alone, no chain of bonds joined the silica to the hafnia in 3 of 16 cells. The shift of such a cell is that of two separate faces with the oxide between them, and not of a bonded gate stack.", "check_against_measurements": "This method missed its check: for six elements, differences between mean shifts were 0.32 V off, where 0.25 was allowed and predicting no change gives 0.44. That supports a large change's direction, and not its size. The other quantities are unchecked. No measured shift was compared for P. No measured shift was compared for W.", "limits": "There is no silicon channel, gate metal or fixed charge, and the layer was put at the interface by hand. The potentials have no explicit long-range electrostatics. PET-MAD's energies favour large dipoles more than r²SCAN's do, so it probably exaggerates differences between layers. The slab's free faces can set its gap. The melt's height is fixed by an assumed volume for each oxide, which the added thickness mostly repeats.", "note": "This is one small glass. Its step scatters from glass to glass by 0.6 to 1.2 V, depending on the layer, so only the mean of many is a prediction. A state's shares are as the DFT code divides it among the atoms, and another division would give other shares.", "zero_of_the_shifts": "The blank only adds HfO₂ to HfO₂, which should shift nothing, yet its vacuum step lies 0.26 ± 0.05 V from that of the stack with no layer, for an unknown cause. So the zero of these shifts is unsure by about that much, and those from the blank were mostly more negative than the measured ones.", "threshold_shift_of_all_cells_V": {"mean": -0.335, "standard_error": 0.097, "cells": 124, "mean_from_the_stack_with_no_layer": -0.058}, "r2SCAN": {"vacuum_step_hafnia_less_silica_eV": -1.69, "slab_gap_eV": 1.979, "highest_filled_state_shares": {"O": 0.93, "Si": 0.0, "Hf": 0.01, "W": 0.01, "P": 0.05}, "lowest_empty_state_shares": {"O": 0.36, "Si": 0.01, "Hf": 0.01, "W": 0.61, "P": 0.0}, "threshold_shift_V": 0.692, "largest_force_left_eV_per_angstrom": 0.068, "dopants": {"P": {"effective_coordination_number": 3.89, "oxygen_bond_angstrom": 1.533, "share_of_its_oxygens_on_Si": 0.13, "share_of_its_oxygens_on_Hf": 0.6}, "W": {"effective_coordination_number": 4.41, "oxygen_bond_angstrom": 1.828, "share_of_its_oxygens_on_Si": 0.33, "share_of_its_oxygens_on_Hf": 0.22}}, "Si_O_Si_bridges": 44, "oxygens_on_one_Si": 8, "O_O_bonds": 0}, "structure_from_the_learned_potentials": {"cell_angstrom": [10.5, 10.5, 31.0], "elements": "O O Si Si Si Si O Si O O O Si O O O O O O O O Si Si Si Si O O O O O O O Si O O O O O O Si O Si O O O Si Si Si Si O O Si Si Si O O O Si O O O O O O Si Si Si O O O O O O Hf O O O Hf O Hf O O Hf Hf O Hf O O O O Hf O Hf Hf O O O O O O O O O O O O O O O O Hf O O Hf Hf O Hf O O O O Hf Hf Hf O Hf Hf Hf Hf O O O O O O Hf O O O O Hf Hf O O Hf W O O O O O W O W O O O O W P P O O O P O O O O P O O O O O", "tags": "010000111110011101010010010000100010011011011011111011111011000100110000112111222221222122211122112221212111111212222112121212211211222112112121111111111111111111111111111111", "positions_angstrom": [[1.488, 1.186, 7.195], [3.478, 1.382, 10.235], [5.208, 3.607, 6.539], [2.001, 6.512, 8.76], [0.108, 1.765, 7.889], [2.524, 10.424, 6.969], [9.308, 3.02, 11.38], [4.274, 1.015, 16.886], [3.433, 2.068, 12.817], [3.543, 9.966, 13.247], [4.333, 1.27, 15.267], [10.142, 4.735, 8.189], [2.964, 9.984, 8.488], [9.204, 7.649, 10.342], [4.642, 9.603, 10.473], [6.146, 9.165, 12.656], [0.076, 7.246, 5.395], [8.487, 7.861, 12.885], [6.92, 10.474, 6.407], [6.641, 7.999, 10.371], [5.449, 0.636, 6.741], [6.545, 5.991, 6.68], [3.553, 6.164, 11.198], [3.738, 6.014, 6.404], [5.057, 3.62, 8.155], [4.503, 7.31, 11.806], [7.717, 6.801, 5.924], [5.443, 2.107, 6.062], [2.614, 6.814, 5.571], [1.752, 9.341, 6.037], [2.452, 6.903, 10.24], [5.653, 4.68, 9.218], [9.348, 0.839, 7.38], [1.266, 7.563, 7.763], [8.225, 9.896, 11.267], [9.539, 5.99, 7.368], [3.376, 6.123, 7.989], [1.992, 7.655, 13.98], [8.329, 4.2, 10.705], [9.103, 8.836, 6.51], [5.442, 8.523, 11.348], [0.071, 1.708, 9.481], [10.342, 3.314, 7.409], [7.348, 2.82, 16.172], [3.383, 0.937, 14.008], [9.23, 7.217, 6.324], [2.556, 1.987, 11.44], [7.749, 9.314, 12.735], [4.49, 5.155, 10.306], [9.095, 4.493, 9.342], [0.252, 2.386, 10.936], [4.172, 0.146, 9.366], [1.42, 6.279, 13.284], [6.785, 3.955, 10.222], [8.381, 5.48, 11.689], [0.206, 6.519, 12.263], [9.198, 6.875, 11.8], [7.96, 9.428, 8.604], [1.668, 3.303, 10.917], [1.076, 1.256, 11.821], [6.523, 4.466, 6.113], [3.907, 4.44, 5.976], [3.986, 0.092, 6.221], [8.042, 8.778, 10.067], [1.427, 7.761, 6.147], [8.323, 10.082, 7.178], [5.576, 4.636, 17.898], [2.664, 5.596, 12.484], [5.176, 6.732, 6.213], [1.083, 5.178, 8.8], [6.45, 5.825, 8.331], [5.37, 0.556, 8.36], [7.677, 1.853, 21.331], [1.639, 1.991, 19.431], [7.551, 4.18, 23.783], [9.298, 8.489, 18.443], [5.805, 9.792, 20.188], [9.3, 5.404, 22.003], [7.551, 7.961, 25.162], [0.556, 6.714, 23.58], [4.051, 4.186, 23.792], [5.802, 5.297, 24.066], [4.049, 7.964, 25.167], [6.266, 6.957, 17.452], [5.801, 0.053, 24.074], [0.551, 4.185, 23.792], [9.301, 1.415, 25.554], [5.834, 2.95, 21.446], [2.3, 1.42, 25.562], [4.051, 2.716, 25.186], [5.801, 1.417, 25.552], [0.489, 6.343, 21.406], [7.74, 6.646, 21.467], [3.99, 2.973, 19.68], [2.301, 9.112, 25.598], [2.301, 3.865, 25.605], [3.815, 10.01, 17.236], [0.504, 10.27, 20.086], [9.297, 3.86, 25.604], [0.554, 9.439, 23.782], [4.043, 1.467, 23.599], [2.058, 7.54, 20.515], [2.3, 6.67, 25.545], [5.828, 0.41, 21.916], [7.55, 1.462, 23.597], [2.283, 2.618, 21.841], [0.282, 5.596, 19.524], [5.779, 5.798, 21.781], [3.993, 5.648, 19.831], [5.73, 4.386, 19.895], [6.165, 5.334, 15.494], [4.039, 6.715, 23.581], [9.115, 9.5, 20.302], [0.553, 7.962, 25.166], [5.803, 9.108, 25.594], [2.301, 0.058, 24.079], [7.551, 9.435, 23.775], [9.606, 7.837, 21.303], [6.132, 9.367, 18.256], [4.049, 9.44, 23.782], [2.445, 9.575, 20.142], [0.551, 2.715, 25.186], [4.047, 1.782, 21.494], [9.302, 6.665, 25.534], [0.648, 1.605, 21.34], [9.301, 5.296, 24.066], [2.301, 5.302, 24.07], [3.882, 6.713, 21.488], [3.155, 2.074, 17.467], [5.804, 3.862, 25.604], [4.015, 0.382, 19.933], [2.334, 0.033, 21.884], [5.799, 6.668, 25.532], [0.553, 1.467, 23.599], [7.551, 2.713, 25.182], [2.273, 5.541, 22.013], [9.471, 2.718, 20.967], [9.3, 9.106, 25.592], [1.276, 8.188, 18.23], [9.134, 4.402, 18.695], [9.302, 0.052, 24.075], [4.324, 8.532, 20.805], [7.549, 6.709, 23.578], [2.312, 6.201, 18.668], [5.037, 8.401, 17.153], [7.609, 5.366, 19.948], [1.336, 9.192, 11.772], [1.86, 0.591, 14.46], [1.974, 6.098, 16.639], [7.231, 8.447, 20.754], [9.38, 0.065, 15.288], [10.264, 7.237, 16.401], [7.536, 1.893, 17.555], [0.677, 5.558, 14.608], [9.909, 1.635, 15.064], [8.056, 10.296, 13.993], [7.184, 2.958, 19.246], [1.713, 9.4, 13.41], [10.478, 8.417, 17.486], [6.46, 5.478, 16.916], [2.268, 4.186, 18.374], [7.63, 0.439, 19.866], [5.686, 1.362, 17.611], [0.576, 5.83, 16.146], [9.249, 2.51, 18.036], [0.04, 9.708, 16.664], [8.181, 0.288, 16.752], [10.357, 4.753, 16.88], [2.731, 2.812, 18.762], [9.225, 0.312, 21.933], [7.942, 5.196, 17.363], [3.701, 7.463, 17.952], [5.203, 8.504, 15.46], [10.468, 9.498, 14.152]]}, "structure_after_r2SCAN": {"cell_angstrom": [10.5, 10.5, 31.0], "elements": "O O Si Si Si Si O Si O O O Si O O O O O O O O Si Si Si Si O O O O O O O Si O O O O O O Si O Si O O O Si Si Si Si O O Si Si Si O O O Si O O O O O O Si Si Si O O O O O O Hf O O O Hf O Hf O O Hf Hf O Hf O O O O Hf O Hf Hf O O O O O O O O O O O O O O O O Hf O O Hf Hf O Hf O O O O Hf Hf Hf O Hf Hf Hf Hf O O O O O O Hf O O O O Hf Hf O O Hf W O O O O O W O W O O O O W P P O O O P O O O O P O O O O O", "tags": "010000111110011101010010010000100010011011011011111011111011000100110000112111222221222122211122112221212111111212222112121212211211222112112121111111111111111111111111111111", "positions_angstrom": [[1.488, 1.186, 7.195], [3.486, 1.393, 10.21], [5.208, 3.607, 6.539], [2.001, 6.512, 8.76], [0.108, 1.765, 7.889], [2.524, 10.424, 6.969], [9.304, 2.971, 11.375], [4.574, 0.842, 16.639], [3.468, 2.099, 12.761], [3.673, 9.984, 12.98], [4.612, 1.146, 15.032], [10.142, 4.735, 8.189], [2.964, 9.984, 8.488], [9.197, 7.589, 10.279], [4.675, 9.598, 10.442], [6.205, 9.188, 12.612], [0.076, 7.246, 5.395], [8.52, 7.818, 12.839], [6.92, 10.474, 6.407], [6.658, 7.981, 10.36], [5.449, 0.636, 6.741], [6.545, 5.991, 6.68], [3.606, 6.178, 11.15], [3.738, 6.014, 6.404], [5.057, 3.62, 8.155], [4.532, 7.32, 11.792], [7.717, 6.801, 5.924], [5.443, 2.107, 6.062], [2.614, 6.814, 5.571], [1.752, 9.341, 6.037], [2.495, 6.924, 10.218], [5.653, 4.68, 9.218], [9.348, 0.839, 7.38], [1.266, 7.563, 7.763], [8.295, 9.856, 11.228], [9.539, 5.99, 7.368], [3.376, 6.123, 7.989], [2.046, 7.645, 13.754], [8.328, 4.156, 10.7], [9.103, 8.836, 6.51], [5.47, 8.535, 11.33], [0.075, 1.68, 9.479], [10.342, 3.314, 7.409], [7.598, 2.598, 15.911], [3.534, 0.89, 13.866], [9.23, 7.217, 6.324], [2.567, 2.0, 11.409], [7.808, 9.281, 12.687], [4.514, 5.153, 10.286], [9.113, 4.479, 9.355], [0.25, 2.348, 10.934], [4.172, 0.146, 9.366], [1.476, 6.246, 13.099], [6.788, 3.931, 10.202], [8.391, 5.435, 11.688], [0.245, 6.507, 12.115], [9.204, 6.828, 11.738], [7.96, 9.428, 8.604], [1.644, 3.288, 10.901], [1.108, 1.224, 11.814], [6.523, 4.466, 6.113], [3.907, 4.44, 5.976], [3.986, 0.092, 6.221], [8.061, 8.744, 10.037], [1.427, 7.761, 6.147], [8.323, 10.082, 7.178], [5.893, 4.383, 17.598], [2.724, 5.528, 12.373], [5.176, 6.732, 6.213], [1.083, 5.178, 8.8], [6.45, 5.825, 8.331], [5.37, 0.556, 8.36], [7.97, 1.667, 21.033], [1.883, 1.914, 19.146], [7.87, 3.956, 23.458], [9.585, 8.392, 18.126], [6.117, 9.602, 19.858], [9.612, 5.21, 21.678], [7.87, 7.737, 24.837], [0.875, 6.49, 23.256], [4.37, 3.962, 23.468], [6.121, 5.073, 23.741], [4.368, 7.74, 24.843], [6.507, 6.725, 17.166], [6.12, -0.172, 23.75], [0.87, 3.961, 23.467], [9.62, 1.191, 25.23], [6.12, 2.767, 21.172], [2.619, 1.196, 25.237], [4.37, 2.492, 24.861], [6.12, 1.193, 25.227], [0.798, 6.15, 21.094], [8.057, 6.467, 21.147], [4.27, 2.8, 19.396], [2.62, 8.888, 25.274], [2.62, 3.64, 25.28], [4.134, 9.82, 16.932], [0.823, 10.099, 19.769], [9.616, 3.636, 25.279], [0.873, 9.215, 23.457], [4.362, 1.243, 23.274], [2.37, 7.34, 20.199], [2.619, 6.446, 25.221], [6.146, 0.206, 21.591], [7.869, 1.238, 23.272], [2.6, 2.397, 21.561], [0.59, 5.419, 19.212], [6.092, 5.602, 21.46], [4.318, 5.481, 19.505], [6.027, 4.205, 19.609], [6.423, 5.124, 15.191], [4.358, 6.491, 23.257], [9.425, 9.328, 19.999], [0.872, 7.738, 24.842], [6.122, 8.884, 25.269], [2.62, -0.166, 23.755], [7.87, 9.211, 23.451], [9.918, 7.641, 20.965], [6.458, 9.155, 17.93], [4.368, 9.215, 23.458], [2.754, 9.367, 19.809], [0.87, 2.491, 24.862], [4.354, 1.578, 21.184], [9.621, 6.441, 25.209], [0.96, 1.408, 21.035], [9.62, 5.072, 23.741], [2.62, 5.078, 23.746], [4.195, 6.522, 21.167], [3.423, 1.864, 17.21], [6.123, 3.638, 25.28], [4.306, 0.19, 19.609], [2.642, -0.193, 21.566], [6.118, 6.444, 25.208], [0.872, 1.243, 23.275], [7.87, 2.489, 24.858], [2.59, 5.342, 21.685], [9.773, 2.519, 20.73], [9.619, 8.881, 25.267], [1.558, 8.055, 17.922], [9.428, 4.262, 18.393], [9.622, -0.172, 23.75], [4.639, 8.34, 20.486], [7.868, 6.485, 23.254], [2.619, 6.037, 18.35], [5.346, 8.206, 16.842], [7.906, 5.215, 19.617], [1.56, 9.17, 11.473], [2.06, 0.463, 14.381], [2.213, 5.97, 16.327], [7.54, 8.272, 20.445], [9.638, 0.013, 15.039], [10.485, 7.07, 16.163], [7.819, 1.718, 17.324], [0.8, 5.436, 14.372], [10.132, 1.598, 14.823], [8.161, 10.267, 13.93], [7.485, 2.766, 19.027], [1.868, 9.38, 13.124], [10.762, 8.29, 17.175], [6.733, 5.257, 16.609], [2.615, 4.038, 18.014], [7.937, 0.26, 19.545], [5.969, 1.175, 17.399], [0.8, 5.686, 15.902], [9.527, 2.374, 17.763], [0.351, 9.538, 16.291], [8.523, 0.128, 16.582], [10.639, 4.581, 16.64], [3.018, 2.663, 18.469], [9.537, 0.1, 21.622], [8.222, 5.004, 17.037], [3.968, 7.319, 17.644], [5.537, 8.297, 15.151], [10.588, 9.537, 13.732]]}, "run_times": ["melt and quench of 2 cells with the learned potential PET-MAD, 64 runs (174 atoms): 2,220 to 6,675 s each on 4 vCPUs (AMD EPYC, Intel Xeon).", "r²SCAN relaxation, 128 runs (174 atoms): 137 to 687 s each on 16 vCPUs (AMD EPYC, Intel Xeon).", "HSE06 single point, 4 runs (174 atoms): 412 to 804 s each on 16 vCPUs (AMD EPYC, Intel Xeon)."]}